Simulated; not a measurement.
{"formula": "CrPO4", "space_group": "Cmcm", "property": "band gap", "method": {"name": "HSE06, without phonons or spin–orbit coupling", "program": "dft", "known_error": "In our tests on 44 magnetic insulators of 3d metals, HSE06 missed the measured gap, mostly an edge of absorption, by 0.7 eV on average, and was usually too wide."}, "notes": ["Whether the gap is direct is judged in the zone of the magnetic cell, which is twice as large as the crystal's primitive cell and folds its bands.", "Excitations within a partly filled d shell can absorb light far below this gap.", "The remaining notes are on the crystal's structure and ground state.", "r²SCAN+U can choose the wrong magnetic order, or give one to a crystal that really has none."], "structure": {"cell": {"a": 5.174, "b": 7.778, "c": 6.166}, "sites": [["Cr", "4a", 0, 0, 0], ["P", "4c", 0, 0.3498, 0.25], ["O", "8f", 0, 0.2462, 0.0437], ["O", "8g", 0.2462, 0.4699, 0.25]], "relaxed_in": "r²SCAN+U (U = 1 eV on Cr)", "starting_structure": "a calculated one from the Materials Project"}, "values": {"band_gap_eV": 4.32, "gap_type": "indirect", "least_direct_gap_eV": 4.39, "sizes_of_the_largest_moments_within_atomic_spheres_μB": {"Cr": 2.44}}, "measured": ["Measured: ordered moment 2.55 μB (for Cr, 5 K, powder neutron diffraction).", "Measured: ordered moment 2.5 μB (β, CrVO4 type, for Cr, neutron diffraction)."], "ground_state": {"method": "r²SCAN+U", "program": "dft", "energy_above_hull_meV_per_atom": 0, "band_gap_eV": 2.76, "magnetic_order": "antiferromagnetic"}, "run_times": {"this_property": ["HSE06 single point with band energies (24 atoms, 30 k-points, bands at 6 k-points, spin-polarised): 7.5 min on 16 vCPUs (AMD EPYC)."]}}